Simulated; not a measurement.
{"formula": "Mg2TaN3", "space_group": "C2/c", "property": "large polarons", "method": {"name": "r²SCAN, by Fröhlich's model and Feynman's solution of it, from the band masses, the Born charges and the vibrations at Γ", "program": "dft", "known_error": "In our tests on six simple semiconductors and halides, the electrons' coupling lay within 20% of the value that follows from measurements in five (listed by Devreese, arXiv:cond-mat/0004497) and was half of it in CuCl (whose measured phonon we took from memory), and holes, edges of d or f bands and compounds of Pb, Bi or Po weren't tested."}, "notes": ["Spin–orbit coupling is left out. Where an edge is made of the levels of Ta, other than s levels, it can change that carrier's mass severalfold, and the other values change with the mass.", "Masses are in electron masses, at the polar phonons' energy from each band edge, and α is the Fröhlich coupling. The model leaves out short-range forces, which can trap a carrier whatever its α.", "Here k is in the reciprocal vectors of the cell that is given.", "The remaining notes are on the crystal's structure and ground state.", "The gap in r²SCAN is typically 20 to 30% too narrow, by our tests."], "values": {"electron_frohlich_coupling": 1.37, "electron_polaron_binding_meV": 105, "electron_polaron_mass_m_e": 0.84, "hole_frohlich_coupling": 1.38, "hole_polaron_binding_meV": 105, "hole_polaron_mass_m_e": 0.85, "mean_longitudinal_polar_phonon_meV": 75}, "structure": {"cell": {"a": 9.463, "b": 6.16, "c": 5.681, "beta": 117.45}, "sites": [["Mg", "8f", 0.1642, 0.08, 0.0759], ["Ta", "4e", 0, 0.4109, 0.25], ["N", "4e", 0, 0.0994, 0.25], ["N", "8f", 0.156, 0.431, 0.0748]], "relaxed_in": "r²SCAN", "starting_structure": "a guess, made by putting other elements into another crystal's structure, and relaxing or resizing it with learned potentials"}, "ground_state": {"method": "r²SCAN", "program": "dft", "energy_above_hull_meV_per_atom": 0, "magnetic_order": "none"}, "notes_on_the_results": {"notes": ["ε∞ is 5.58 and ε₀ is 21.9, and 1/ε∞ − 1/ε₀, as a mean over directions, is 0.123. The longitudinal polar modes that screen most lie between 46 and 103 meV.", "Electrons, at a point near k = (0.58, 0, −0.29): the conductivity mass is 0.63, and α uses ⟨√m⟩² = 0.68. Summed over the polar modes, α is 1.37, and with a mean phonon of 75 meV the length √(ħ/2mω) is 8.6 Å. The polaron is bound by 105 meV, and its mass is 0.84. With the band's anisotropy, the coupling is taken to add to the polaron's mass as α = 1.60 would in a round band. By direction and band, the masses run from about 0.35 to 1.1 or more, so one mass stands for them only roughly.", "Holes, at Γ: the conductivity mass is 0.64, and α uses ⟨√m⟩² = 0.68. Summed over the polar modes, α is 1.38, and with a mean phonon of 75 meV the length √(ħ/2mω) is 8.6 Å. The polaron is bound by 105 meV, and its mass is 0.85. With the band's anisotropy, the coupling is taken to add to the polaron's mass as α = 1.56 would in a round band. By direction and band, the masses run from about 0.39 to 1.3 or more, so one mass stands for them only roughly."]}, "run_times": {"this_property": ["r²SCAN DFPT Γ-point phonons, permittivity and Born charges with their ground state (12 atoms, 105 k-points, further k-points of its own for the field's response): 19 s on 16 vCPUs (AMD EPYC).", "r²SCAN single point with band energies (12 atoms, 60 k-points, bands at 197 k-points): 7 s on 16 vCPUs (AMD EPYC).", "r²SCAN single point with band energies, 2 runs (12 atoms, 60 k-points): 6 s (bands at 1 k-point) and 15 s (bands at 105 k-points) on 4 vCPUs (AMD EPYC).", "Together these used 8.3 vCPU-minutes."]}}